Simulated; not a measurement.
{"formula": "Ga2AsP", "space_group": "R3m", "property": "elastic stiffness", "method": {"name": "r²SCAN, from the stresses under strains of about 1% with the atoms relaxed, at 0 K", "program": "dft", "known_error": "In our tests of r²SCAN on semiconductors and insulators without moments, the bulk modulus was typically 6% from the measured one (167 crystals), and the shear modulus 4%, mostly too high (57)."}, "notes": ["The constants are the independent ones, in Voigt's notation, with x along a and y in the plane of a and b.", "The first three moduli are a polycrystal's, as Hill's means of Reuss's and Voigt's bounds, and they give the sound speeds and the Debye temperature. The hydrostatic bulk modulus is a single crystal's, in the limit of zero pressure. The minimum conductivity is Cahill's estimate of what vibrations alone would carry in the same solid fully disordered, at high temperature, and isn't the crystal's.", "An elastically stable crystal can still have unstable vibrations.", "The remaining notes are on the crystal's structure and ground state.", "The gap in r²SCAN is typically 20 to 30% too narrow, by our tests."], "caution": "The crystal's structure or ground state is in some doubt; see the notes after the results.", "values": {"bulk_modulus_GPa": 79.6, "shear_modulus_GPa": 52.5, "young_modulus_GPa": 129, "poisson_ratio": 0.23, "elastically_stable": true, "elastic_constants_GPa": {"C11": 158, "C12": 45.0, "C13": 35.3, "C33": 169, "C44": 46.6, "C14": -13.7}, "density_g_per_cm3": 4.74, "hydrostatic_bulk_modulus_GPa": 79.6, "bulk_modulus_bounds_GPa": [79.6, 79.6], "shear_modulus_bounds_GPa": [50.4, 54.6], "universal_anisotropy_index": 0.42, "bulk_over_shear_modulus": 1.52, "young_moduli_along_x_y_z_GPa": [135, 135, 157], "linear_compressibilities_along_x_y_z_per_TPa": [4.2, 4.2, 4.17], "longitudinal_sound_speed_km_per_s": 5.61, "transverse_sound_speed_km_per_s": 3.33, "mean_sound_speed_km_per_s": 3.68, "debye_temperature_K": 395, "minimum_lattice_thermal_conductivity_W_per_m_K": 0.88}, "structure": {"cell": {"a": 3.93, "c": 19.261}, "sites": [["Ga", "3a", 0, 0, 0], ["Ga", "3a", 0, 0, 0.4952], ["As", "3a", 0, 0, 0.6224], ["P", "3a", 0, 0, 0.1226]], "relaxed_in": "r²SCAN", "starting_structure": "a calculated one from the Materials Project"}, "ground_state": {"method": "r²SCAN", "program": "dft", "energy_above_hull_meV_per_atom": 10, "magnetic_order": "none"}, "notes_on_the_results": {"notes": ["The remaining notes are on the crystal's structure and ground state.", "Another structure of this formula, one from Alexandria in space group I-42d, lies 6 meV per atom below the crystal."]}, "run_times": {"this_property": ["r²SCAN relaxation in a fixed cell for the elastic constants, 4 runs (4 atoms, 242 k-points, 4 steps): 15 to 16 s each on 4 vCPUs (AMD EPYC), summing to 63 s."]}}